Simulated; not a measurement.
{"formula": "RbGeTe3", "space_group": "P-1", "property": "relaxed structure and formation energy", "method": {"name": "r²SCAN+rVV10", "program": "dft"}, "notes": ["A learned potential took the relaxation's first steps, and DFT finished it. No distortion of lower symmetry was looked for, except any that an order of spins or orbitals brings, so the crystal may be unstable against one.", "The values with spin–orbit coupling rest on a further run, with no atom moved. All the others leave it out.", "The hull is built from a list of measured and predicted phases of these elements, in the same method. Most of those were relaxed by a learned potential and then loosely by DFT, which in a few left the potential's cell as it was.", "A label such as Te1 counts that element's sites, in the structure's order.", "The formation energy is relative to bcc Rb, diamond Ge and trigonal Te.", "Without spin–orbit coupling, a narrow gap in r²SCAN+rVV10 of a compound of Sb, Te, Hg or Tl can be too wide as well as too narrow."], "values": {"formation_energy_eV_per_atom": -0.487, "energy_above_hull_meV_per_atom": 8, "cohesive_energy_eV_per_atom": 2.97, "band_gap_eV": 0.87, "gap_is_direct": false, "least_direct_gap_eV": 0.99, "density_g_per_cm3": 4.85, "volume_Å3_per_atom": 37.02, "magnetic_order": "none", "formation_energy_with_spin_orbit_eV_per_atom": -0.485, "band_gap_with_spin_orbit_eV": 0.83, "least_direct_gap_with_spin_orbit_eV": 0.94, "dimensions_of_bonding": 3, "is_polar": false, "nearest_neighbours_Å": {"Ge–Te": 2.54, "Rb–Te": 3.67}, "neighbours": {"Rb": "9 Te at 3.67 to 4.35 Å and 2 Ge at 4.23 and 4.35 Å [1 more Te at 4.65 Å]", "Ge": "4 Te at 2.54 to 2.65 Å [GeTe₄ tetrahedron, angles 96 to 118°]", "Te1": "1 Ge at 2.61 Å, 1 Te at 2.92 Å (Ge–Te–Te 89°) and 3 Rb (1 at 3.70, 1 at 3.76 and 1 at 4.00 Å)", "Te2": "2 Ge at 2.63 and 2.65 Å (84° apart) and 3 Rb (1 at 3.71, 1 at 3.87 and 1 at 4.07 Å)", "Te3": "1 Ge at 2.54 Å and 3 Rb (1 at 3.67, 1 at 3.76 and 1 at 4.35 Å)"}, "shortest_distances_of_other_pairs_Å": {"Ge–Ge": 3.54}, "lowest_mixture_of_other_formulas": [{"formula": "Rb2GeTe4", "space_group": "P2_1/c", "share_of_atoms": 0.7, "formation_energy_eV_per_atom": -0.678, "structure_is_by_analogy": true}, {"formula": "GeTe", "space_group": "R-3m", "share_of_atoms": 0.2, "formation_energy_eV_per_atom": -0.069, "structure_is_from": "Alexandria"}, {"formula": "Te", "share_of_atoms": 0.1}], "energy_above_that_mixture_meV_per_atom": 1}, "structure": {"cell": {"a": 7.327, "b": 7.698, "c": 8.01, "alpha": 103.85, "beta": 115.27, "gamma": 102.32}, "sites": [["Rb", "2i", 0.222, 0.2056, 0.3229], ["Ge", "2i", 0.1453, 0.4396, 0.881], ["Te", "2i", 0.2169, 0.6208, 0.6657], ["Te", "2i", 0.267, 0.7038, 0.2239], ["Te", "2i", 0.3006, 0.1745, 0.8838]], "relaxed_in": "r²SCAN+rVV10", "before_relaxation": {"source": "a calculated one from the Alexandria database", "space_group": "P-1", "cell": {"a": 7.414, "b": 8.07, "c": 8.116, "alpha": 104.27, "beta": 114.28, "gamma": 102.82}, "sites": [["Rb", "2i", 0.2126, 0.1976, 0.3267], ["Ge", "2i", 0.1422, 0.4398, 0.8798], ["Te", "2i", 0.2167, 0.6134, 0.6635], ["Te", "2i", 0.2679, 0.702, 0.2196], ["Te", "2i", 0.3102, 0.1926, 0.8949]]}}, "notes_on_the_results": {"notes": ["Through its 4 Te, Ge shares an edge with 1 Ge. That count leaves out Rb.", "The crystal lies 8 meV per atom above another structure of this formula, one built by analogy with a form of CsSiTe₃, in space group Cc. That structure has a formation energy of −0.496 eV per atom and 37.4 Å³ per atom, and is listed with 20 atoms in its primitive cell. On its own mesh of k-points, that structure's gap is 0.9 eV in r²SCAN+rVV10 (a full calculation, which looks between those k-points, may find it up to 1 eV narrower, or closed).", "No moments survive from a start with parallel spins.", "The band gap is indirect, from the zone-boundary point k = (0, 0.5, 0) to a point near k = (0.27, −0.04, 0.11). The least direct gap lies at the zone-boundary point k = (0, 0.5, 0). Here k is in the reciprocal axes of the conventional cell."], "on_the_method": {"known_error": "On compounds with a large volume per atom in our tests, it missed measured formation enthalpies by 0.06 eV per atom and volumes by 1.7% on average. Its competing phases and elements may have used any of our builds. Put on one zero, their energies agreed within 0.13 meV per atom in nine of ten, but about one magnetic run in fifty ended in another state."}}, "run_times": {"relaxation_and_ground_state": ["The learned potential PET-MAD, first guess at the structure, which DFT may not use (10 atoms): 8 s on 4 vCPUs (AMD EPYC).", "r²SCAN+rVV10 single point (10 atoms, 3×3×3 k-mesh, spin-polarised): 6 s on 16 vCPUs (AMD EPYC).", "r²SCAN+rVV10 single point (10 atoms, 36 k-points): 16 s on 4 vCPUs (Intel Xeon).", "r²SCAN+rVV10 relaxation, 2 runs (10 atoms): 18 s (3×3×3 k-mesh, 13 steps) and 23 s (120 k-points, 6 steps) on 16 vCPUs (Intel Xeon).", "r²SCAN+rVV10 single point with band energies, 3 runs (10 atoms, 64 k-points): from 7 s (bands at 15 k-points) to 22 s (bands at 246 k-points) on 16 vCPUs, summing to 43 s.", "r²SCAN+rVV10+SOC single point with band energies (10 atoms, 36 k-points, bands at 13 k-points): 17 s on 16 vCPUs (Intel Xeon).", "Together these used 30 vCPU-minutes."]}}